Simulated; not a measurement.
{"series": "HfO2 with n Ba on cation sites and n anion vacancies, in a cell of 32 formula units, as a (111) film at +2% strain", "what_changes": "the number n", "about": "These values are gathered from the members' own records, and the series may have further members that aren't given here. A pair of members is compared in the methods that have both. The methods disagree on it if two put it in opposite orders, each by more than any stated margin, and it's otherwise too close to tell if one is within that margin. Signs are counted likewise. A percentage is null where the mean size is within the margin. Agreement between methods doesn't show that they're right.", "quantities": [{"quantity": "the monoclinic (P2₁/c) phase's energy over that of the polar phase in the film's named orientation, in meV per formula unit", "methods_and_checks": ["DFT, from structures that the learned potential PET-MAD proposed. Each semilocal functional has its own relaxations, and any other method is a single point on those of r²SCAN+rVV10. A film is a bulk cell, strained from its own composition's stress-free polar phase. This phase takes its lowest orientation on that plane in r²SCAN+rVV10, while the polar one that it's set against isn't turned. The other methods mostly keep that orientation, which needn't be their lowest. The nearest checks against measurements follow, for r²SCAN+rVV10. The tetragonal phase's energy over the monoclinic's at 0 K, against the heats of that change in hot HfO2 and ZrO2: 28% too high on 2 values (mark 30%); the change is 98% off. This missed our marks. Whether the dopants with which one lab found a high remanent polarisation (Y, La, Sr, Ba, Nd, Sm and Er) favour polar over monoclinic HfO2, at 6.25%, more than those with a low one (Al, Ga, In, Mg, Co and Ni): 42 of 42 pairs go the right way. This met our marks. The order within either group wasn't tested. Which way HfO2's phases move with more Y, Sr, Ba, Mg or Ce, against experiment: 5 of 6 go the right way. This met our marks. The wrong one is Mg's."], "members": [{"member": "n = 0 (Hf32O64)", "r²SCAN+rVV10": -14.7, "r²SCAN": -18.3, "PBEsol": -21.4, "LDA": -17.5, "HSE06": -2.8}, {"member": "n = 1 (Hf31BaO63)", "r²SCAN+rVV10": -10.0, "r²SCAN": -13.6, "PBEsol": -15.9, "LDA": -12.0, "HSE06": 1.2}, {"member": "n = 2 (Hf30Ba2O62)", "note": "Its own record lists a doubt. The cell that is listed as the monoclinic phase is strongly distorted, and lies 31% of the way to the polar phase.", "r²SCAN": 10.3, "PBEsol": 24.6, "LDA": 47.6, "HSE06": -0.9}]}, {"quantity": "the tetragonal (P4₂/nmc) phase's energy over that of the polar phase in the film's named orientation, in meV per formula unit", "methods_and_checks": ["DFT, from structures that the learned potential PET-MAD proposed. Each semilocal functional has its own relaxations, and any other method is a single point on those of r²SCAN+rVV10. A film is a bulk cell, strained from its own composition's stress-free polar phase. This phase takes its lowest orientation on that plane in r²SCAN+rVV10, while the polar one that it's set against isn't turned. The other methods mostly keep that orientation, which needn't be their lowest. The nearest checks against measurements follow, for r²SCAN+rVV10. The tetragonal phase's energy over the monoclinic's at 0 K, against the heats of that change in hot HfO2 and ZrO2: 28% too high on 2 values (mark 30%); the change is 98% off. This missed our marks. Whether the dopants with which one lab found a high remanent polarisation (Y, La, Sr, Ba, Nd, Sm and Er) favour polar over monoclinic HfO2, at 6.25%, more than those with a low one (Al, Ga, In, Mg, Co and Ni): 42 of 42 pairs go the right way. This met our marks. The order within either group wasn't tested. Which way HfO2's phases move with more Y, Sr, Ba, Mg or Ce, against experiment: 5 of 6 go the right way. This met our marks. The wrong one is Mg's."], "members": [{"member": "n = 0 (Hf32O64)", "note": "No value, as the tetragonal phase relaxed to a structure nearer to the polar phase."}, {"member": "n = 1 (Hf31BaO63)", "note": "Its own record lists a doubt. The cell that is listed as tetragonal is so only on average. It has distorted with the cell's own period, and only 44% of the Hf and Zr that could have eight bonds keep them. An undistorted tetragonal phase would lie higher. In r²SCAN, the tetragonal phase distorted past our own limits for counting it as that phase. In PBEsol, the tetragonal phase distorted past our own limits for counting it as that phase. In LDA, the tetragonal phase distorted past our own limits for counting it as that phase.", "r²SCAN+rVV10": 42.5, "HSE06": 43.3}, {"member": "n = 2 (Hf30Ba2O62)", "note": "Its own record lists a doubt. The cell that is listed as tetragonal is so only on average. It has distorted with the cell's own period, and only 18% of the Hf and Zr that could have eight bonds keep them. An undistorted tetragonal phase would lie higher.", "r²SCAN": 10.5, "PBEsol": 7.9, "LDA": 8.3, "HSE06": 3.1}]}, {"quantity": "the best-oriented polar phase's energy over that of the polar phase in the film's named orientation, in meV per formula unit", "methods_and_checks": ["DFT, from structures that the learned potential PET-MAD proposed. Each semilocal functional has its own relaxations, and any other method is a single point on those of r²SCAN+rVV10. A film is a bulk cell, strained from its own composition's stress-free polar phase. This phase takes its lowest orientation on that plane in r²SCAN+rVV10, while the polar one that it's set against isn't turned. The other methods mostly keep that orientation, which needn't be their lowest. The nearest checks against measurements follow, for r²SCAN+rVV10. The tetragonal phase's energy over the monoclinic's at 0 K, against the heats of that change in hot HfO2 and ZrO2: 28% too high on 2 values (mark 30%); the change is 98% off. This missed our marks. Whether the dopants with which one lab found a high remanent polarisation (Y, La, Sr, Ba, Nd, Sm and Er) favour polar over monoclinic HfO2, at 6.25%, more than those with a low one (Al, Ga, In, Mg, Co and Ni): 42 of 42 pairs go the right way. This met our marks. The order within either group wasn't tested. Which way HfO2's phases move with more Y, Sr, Ba, Mg or Ce, against experiment: 5 of 6 go the right way. This met our marks. The wrong one is Mg's."], "members": [{"member": "n = 0 (Hf32O64)", "r²SCAN+rVV10": 0.0, "r²SCAN": 0.0, "PBEsol": 0.0, "LDA": 0.0, "HSE06": 0.0}, {"member": "n = 1 (Hf31BaO63)", "r²SCAN+rVV10": 0.0, "r²SCAN": 0.0, "PBEsol": 0.0, "LDA": 0.0, "HSE06": 0.0}, {"member": "n = 2 (Hf30Ba2O62)", "r²SCAN+rVV10": 0.0, "r²SCAN": 0.0, "PBEsol": 0.0, "LDA": 0.0, "HSE06": 0.0}], "agreement": {"margin": 2.0, "all methods": {"on_each_member's_sign": {"agree": 0, "disagree": 0, "too_close_to_tell": 3}, "on_each_pair's_order": {"agree": 0, "disagree": 0, "too_close_to_tell": 3}}, "r²SCAN against r²SCAN+rVV10": {"on_each_member's_sign": {"agree": 0, "disagree": 0, "too_close_to_tell": 3}, "on_each_pair's_order": {"agree": 0, "disagree": 0, "too_close_to_tell": 3}, "mean_difference": 0.0, "mean_absolute_difference_as_percent_of_the_mean_size": null, "mean_absolute_difference_in_changes_between_members_as_percent_of_their_mean_size": null}, "PBEsol against r²SCAN+rVV10": {"on_each_member's_sign": {"agree": 0, "disagree": 0, "too_close_to_tell": 3}, "on_each_pair's_order": {"agree": 0, "disagree": 0, "too_close_to_tell": 3}, "mean_difference": 0.0, "mean_absolute_difference_as_percent_of_the_mean_size": null, "mean_absolute_difference_in_changes_between_members_as_percent_of_their_mean_size": null}, "LDA against r²SCAN+rVV10": {"on_each_member's_sign": {"agree": 0, "disagree": 0, "too_close_to_tell": 3}, "on_each_pair's_order": {"agree": 0, "disagree": 0, "too_close_to_tell": 3}, "mean_difference": 0.0, "mean_absolute_difference_as_percent_of_the_mean_size": null, "mean_absolute_difference_in_changes_between_members_as_percent_of_their_mean_size": null}, "HSE06 against r²SCAN+rVV10": {"on_each_member's_sign": {"agree": 0, "disagree": 0, "too_close_to_tell": 3}, "on_each_pair's_order": {"agree": 0, "disagree": 0, "too_close_to_tell": 3}, "mean_difference": 0.0, "mean_absolute_difference_as_percent_of_the_mean_size": null, "mean_absolute_difference_in_changes_between_members_as_percent_of_their_mean_size": null}}}, {"quantity": "the polar phase's gap, in eV", "methods_and_checks": ["DFT, from structures that the learned potential PET-MAD proposed. Each semilocal functional has its own relaxations, and any other method is a single point on those of r²SCAN+rVV10. A film is a bulk cell, strained from its own composition's stress-free polar phase. The gap counts a defect's level. The nearest checks against measurements follow. The HSE06 gap, against a film of Hf0.5Zr0.5O2: 6% too high on 1 value (mark 10%). This met our marks."], "members": [{"member": "n = 0 (Hf32O64)", "r²SCAN+rVV10": 4.91, "r²SCAN": 4.95, "PBEsol": 4.33, "LDA": 4.29, "HSE06": 6.08}, {"member": "n = 1 (Hf31BaO63)", "r²SCAN+rVV10": 4.52, "r²SCAN": 4.54, "PBEsol": 3.96, "LDA": 3.95, "HSE06": 5.61}, {"member": "n = 2 (Hf30Ba2O62)", "r²SCAN+rVV10": 4.44, "r²SCAN": 4.48, "PBEsol": 3.95, "LDA": 3.97, "HSE06": 5.54}], "agreement": {"margin": 0.03, "all methods": {"on_each_member's_sign": {"agree": 3, "disagree": 0}, "on_each_pair's_order": {"agree": 2, "disagree": 0, "too_close_to_tell": 1}}, "r²SCAN against r²SCAN+rVV10": {"on_each_member's_sign": {"agree": 3, "disagree": 0}, "on_each_pair's_order": {"agree": 3, "disagree": 0}, "mean_difference": 0.0333, "mean_absolute_difference_as_percent_of_the_mean_size": 0.7, "mean_absolute_difference_in_changes_between_members_as_percent_of_their_mean_size": 4.3}, "PBEsol against r²SCAN+rVV10": {"on_each_member's_sign": {"agree": 3, "disagree": 0}, "on_each_pair's_order": {"agree": 2, "disagree": 0, "too_close_to_tell": 1}, "mean_difference": -0.543, "mean_absolute_difference_in_changes_between_members_as_percent_of_their_mean_size": 19.1}, "LDA against r²SCAN+rVV10": {"on_each_member's_sign": {"agree": 3, "disagree": 0}, "on_each_pair's_order": {"agree": 2, "disagree": 0, "too_close_to_tell": 1}, "mean_difference": -0.553, "mean_absolute_difference_as_percent_of_the_mean_size": 12.0, "mean_absolute_difference_in_changes_between_members_as_percent_of_their_mean_size": 31.9}, "HSE06 against r²SCAN+rVV10": {"on_each_member's_sign": {"agree": 3, "disagree": 0}, "on_each_pair's_order": {"agree": 3, "disagree": 0}, "mean_difference": 1.12, "mean_absolute_difference_as_percent_of_the_mean_size": 24.2, "mean_absolute_difference_in_changes_between_members_as_percent_of_their_mean_size": 17.0}}}, {"quantity": "the barrier to uniform reversal by the tetragonal structure, in meV per formula unit", "methods_and_checks": ["DFT, from structures that the learned potential PET-MAD proposed. Each semilocal functional has its own relaxations, and any other method is a single point on those of r²SCAN+rVV10. A film is a bulk cell, strained from its own composition's stress-free polar phase. A barrier is its top over the starting state, so it leaves out the larger climb from any lower structure on the way. Barriers have no measured values. The nearest checks against measurements follow, for r²SCAN+rVV10. The steepest slope of a uniform reversal's energy against its polarisation, on the route where it's least, against the coercive fields along c of (111) HfO2 films with Ce, Y or Zr: 7.7 times as large on 5 values (mark 50%). This missed our marks. Films switch by nuclei and moving walls."], "members": [{"member": "n = 0 (Hf32O64)", "r²SCAN+rVV10": 68.7, "r²SCAN": 67.2, "PBEsol": 63.7, "LDA": 64.2, "HSE06": 68.3}, {"member": "n = 1 (Hf31BaO63)", "r²SCAN+rVV10": 59.3, "r²SCAN": 55.3, "PBEsol": 52.2, "LDA": 53.4, "HSE06": 56.7}, {"member": "n = 2 (Hf30Ba2O62)", "note": "No value, as the reversed state relaxed to a structure nearer to the tetragonal phase."}], "agreement": {"margin": 2.0, "all methods": {"on_each_member's_sign": {"agree": 2, "disagree": 0}, "on_each_pair's_order": {"agree": 1, "disagree": 0}}, "r²SCAN against r²SCAN+rVV10": {"on_each_member's_sign": {"agree": 2, "disagree": 0}, "on_each_pair's_order": {"agree": 1, "disagree": 0}, "mean_difference": -2.75, "mean_absolute_difference_as_percent_of_the_mean_size": 4.3, "mean_absolute_difference_in_changes_between_members_as_percent_of_their_mean_size": 26.6}, "PBEsol against r²SCAN+rVV10": {"on_each_member's_sign": {"agree": 2, "disagree": 0}, "on_each_pair's_order": {"agree": 1, "disagree": 0}, "mean_difference": -6.05, "mean_absolute_difference_as_percent_of_the_mean_size": 9.5, "mean_absolute_difference_in_changes_between_members_as_percent_of_their_mean_size": 22.3}, "LDA against r²SCAN+rVV10": {"on_each_member's_sign": {"agree": 2, "disagree": 0}, "on_each_pair's_order": {"agree": 1, "disagree": 0}, "mean_difference": -5.2, "mean_absolute_difference_as_percent_of_the_mean_size": 8.1, "mean_absolute_difference_in_changes_between_members_as_percent_of_their_mean_size": 14.9}, "HSE06 against r²SCAN+rVV10": {"on_each_member's_sign": {"agree": 2, "disagree": 0}, "on_each_pair's_order": {"agree": 1, "disagree": 0}, "mean_difference": -1.5, "mean_absolute_difference_as_percent_of_the_mean_size": 2.3, "mean_absolute_difference_in_changes_between_members_as_percent_of_their_mean_size": 23.4}}}, {"quantity": "the barrier to uniform reversal across the cation planes, in meV per formula unit", "methods_and_checks": ["DFT, from structures that the learned potential PET-MAD proposed. Each semilocal functional has its own relaxations, and any other method is a single point on those of r²SCAN+rVV10. A film is a bulk cell, strained from its own composition's stress-free polar phase. A barrier is its top over the starting state, so it leaves out the larger climb from any lower structure on the way. Barriers have no measured values. The nearest checks against measurements follow, for r²SCAN+rVV10. The steepest slope of a uniform reversal's energy against its polarisation, on the route where it's least, against the coercive fields along c of (111) HfO2 films with Ce, Y or Zr: 7.7 times as large on 5 values (mark 50%). This missed our marks. Films switch by nuclei and moving walls."], "members": [{"member": "n = 0 (Hf32O64)", "r²SCAN+rVV10": 184.5, "r²SCAN": 197.7, "PBEsol": 185.4, "LDA": 185.2, "HSE06": 214.5}, {"member": "n = 1 (Hf31BaO63)", "r²SCAN+rVV10": 169.1, "r²SCAN": 179.5, "PBEsol": 166.8, "LDA": 167.7, "HSE06": 194.7}, {"member": "n = 2 (Hf30Ba2O62)", "r²SCAN+rVV10": 148.0, "r²SCAN": 158.6, "PBEsol": 148.6, "LDA": 149.1, "HSE06": 167.9}], "agreement": {"margin": 2.0, "all methods": {"on_each_member's_sign": {"agree": 3, "disagree": 0}, "on_each_pair's_order": {"agree": 3, "disagree": 0}}, "r²SCAN against r²SCAN+rVV10": {"on_each_member's_sign": {"agree": 3, "disagree": 0}, "on_each_pair's_order": {"agree": 3, "disagree": 0}, "mean_difference": 11.4, "mean_absolute_difference_as_percent_of_the_mean_size": 6.8, "mean_absolute_difference_in_changes_between_members_as_percent_of_their_mean_size": 7.7}, "PBEsol against r²SCAN+rVV10": {"on_each_member's_sign": {"agree": 3, "disagree": 0}, "on_each_pair's_order": {"agree": 3, "disagree": 0}, "mean_difference": -0.267, "mean_absolute_difference_as_percent_of_the_mean_size": 0.8, "mean_absolute_difference_in_changes_between_members_as_percent_of_their_mean_size": 8.8}, "LDA against r²SCAN+rVV10": {"on_each_member's_sign": {"agree": 3, "disagree": 0}, "on_each_pair's_order": {"agree": 3, "disagree": 0}, "mean_difference": 0.133, "mean_absolute_difference_as_percent_of_the_mean_size": 0.6, "mean_absolute_difference_in_changes_between_members_as_percent_of_their_mean_size": 6.8}, "HSE06 against r²SCAN+rVV10": {"on_each_member's_sign": {"agree": 3, "disagree": 0}, "on_each_pair's_order": {"agree": 3, "disagree": 0}, "mean_difference": 25.2, "mean_absolute_difference_as_percent_of_the_mean_size": 15.1, "mean_absolute_difference_in_changes_between_members_as_percent_of_their_mean_size": 27.7}}}, {"quantity": "the barrier on the lowest free path found, in meV per formula unit", "methods_and_checks": ["DFT, from structures that the learned potential PET-MAD proposed. Each semilocal functional has its own relaxations, and any other method is a single point on those of r²SCAN+rVV10. A film is a bulk cell, strained from its own composition's stress-free polar phase. A barrier is its top over the starting state, so it leaves out the larger climb from any lower structure on the way. On a free path the rows of atoms needn't reverse in step, so its barrier depends on the cell's size. The main method is r²SCAN+rVV10. The other methods have only the saddle that is highest in the main one. Barriers have no measured values. The nearest checks against measurements follow, for r²SCAN+rVV10. The steepest slope of a uniform reversal's energy against its polarisation, on the route where it's least, against the coercive fields along c of (111) HfO2 films with Ce, Y or Zr: 7.7 times as large on 5 values (mark 50%). This missed our marks. Films switch by nuclei and moving walls."]}, {"quantity": "the polarisation that reverses by the tetragonal structure, in μC/cm²", "methods_and_checks": ["DFT, from structures that the learned potential PET-MAD proposed. Each semilocal functional has its own relaxations, and any other method is a single point on those of r²SCAN+rVV10. A film is a bulk cell, strained from its own composition's stress-free polar phase. The nearest checks against measurements follow, for r²SCAN+rVV10. The polarisation by the tetragonal route, against spontaneous ones inferred from Y-doped HfO2 films: 12% off on 3 values (mark 20%). This met our marks. That polarisation, against √3 times the remanent one of (111) HfO2 films with Ce, Y or Zr: 2.1 times as large on 5 values (mark 20%); the changes are 46% off; 2 of 2 go the right way. This missed our marks. A remanent value counts only the part of a film that is polar and switches."], "members": [{"member": "n = 0 (Hf32O64)", "r²SCAN+rVV10": 48.6, "r²SCAN": 46.3, "PBEsol": 49.2, "LDA": 52.0}, {"member": "n = 1 (Hf31BaO63)", "r²SCAN+rVV10": 42.8, "r²SCAN": 40.4, "PBEsol": 43.4, "LDA": 46.2}, {"member": "n = 2 (Hf30Ba2O62)", "note": "No value, as the reversed state relaxed to a structure nearer to the tetragonal phase."}], "agreement": {"margin": 0.3, "all methods": {"on_each_member's_sign": {"agree": 2, "disagree": 0}, "on_each_pair's_order": {"agree": 1, "disagree": 0}}, "r²SCAN against r²SCAN+rVV10": {"on_each_member's_sign": {"agree": 2, "disagree": 0}, "on_each_pair's_order": {"agree": 1, "disagree": 0}, "mean_difference": -2.35, "mean_absolute_difference_as_percent_of_the_mean_size": 5.1, "mean_absolute_difference_in_changes_between_members_as_percent_of_their_mean_size": 1.7}, "PBEsol against r²SCAN+rVV10": {"on_each_member's_sign": {"agree": 2, "disagree": 0}, "on_each_pair's_order": {"agree": 1, "disagree": 0}, "mean_difference": 0.6, "mean_absolute_difference_as_percent_of_the_mean_size": 1.3, "mean_absolute_difference_in_changes_between_members_as_percent_of_their_mean_size": 0.0}, "LDA against r²SCAN+rVV10": {"on_each_member's_sign": {"agree": 2, "disagree": 0}, "on_each_pair's_order": {"agree": 1, "disagree": 0}, "mean_difference": 3.4, "mean_absolute_difference_as_percent_of_the_mean_size": 7.4, "mean_absolute_difference_in_changes_between_members_as_percent_of_their_mean_size": 0.0}}}, {"quantity": "the polarisation that reverses across the cation planes, in μC/cm²", "methods_and_checks": ["DFT, from structures that the learned potential PET-MAD proposed. Each semilocal functional has its own relaxations, and any other method is a single point on those of r²SCAN+rVV10. A film is a bulk cell, strained from its own composition's stress-free polar phase. The nearest checks against measurements follow, for r²SCAN+rVV10. The polarisation by the tetragonal route, against spontaneous ones inferred from Y-doped HfO2 films: 12% off on 3 values (mark 20%). This met our marks. That polarisation, against √3 times the remanent one of (111) HfO2 films with Ce, Y or Zr: 2.1 times as large on 5 values (mark 20%); the changes are 46% off; 2 of 2 go the right way. This missed our marks. A remanent value counts only the part of a film that is polar and switches."], "members": [{"member": "n = 0 (Hf32O64)", "r²SCAN+rVV10": 71.4, "r²SCAN": 73.1, "PBEsol": 70.9, "LDA": 70.2}, {"member": "n = 1 (Hf31BaO63)", "r²SCAN+rVV10": 68.7, "r²SCAN": 70.9, "PBEsol": 68.7, "LDA": 67.7}, {"member": "n = 2 (Hf30Ba2O62)", "r²SCAN+rVV10": 70.5, "r²SCAN": 72.8, "PBEsol": 71.5, "LDA": 71.0}], "agreement": {"margin": 0.3, "all methods": {"on_each_member's_sign": {"agree": 3, "disagree": 0}, "on_each_pair's_order": {"agree": 2, "disagree": 1}}, "r²SCAN against r²SCAN+rVV10": {"on_each_member's_sign": {"agree": 3, "disagree": 0}, "on_each_pair's_order": {"agree": 2, "disagree": 0, "too_close_to_tell": 1}, "mean_difference": 2.07, "mean_absolute_difference_as_percent_of_the_mean_size": 2.9, "mean_absolute_difference_in_changes_between_members_as_percent_of_their_mean_size": 22.2}, "PBEsol against r²SCAN+rVV10": {"on_each_member's_sign": {"agree": 3, "disagree": 0}, "on_each_pair's_order": {"agree": 2, "disagree": 1}, "mean_difference": 0.167, "mean_absolute_difference_as_percent_of_the_mean_size": 0.7, "mean_absolute_difference_in_changes_between_members_as_percent_of_their_mean_size": 55.6}, "LDA against r²SCAN+rVV10": {"on_each_member's_sign": {"agree": 3, "disagree": 0}, "on_each_pair's_order": {"agree": 2, "disagree": 1}, "mean_difference": -0.567, "mean_absolute_difference_as_percent_of_the_mean_size": 1.3, "mean_absolute_difference_in_changes_between_members_as_percent_of_their_mean_size": 63.0}}}]}